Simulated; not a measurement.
{"property": "adsorption energy", "adsorbate": "CO2", "adsorbate_name": "carbon dioxide", "adsorbate_formula": "CO2", "surface": "bare Al(111)", "series": ["Adsorption of oxidants on bare Al(111), changing the oxidant", "Adsorption of CO2 on the close-packed faces of bare metals, changing the metal"], "definition": "The energy of the slab with one adsorbate, less those of the relaxed clean slab and the free adsorbate, so that a negative one means binding. It has no zero-point, thermal or spin–orbit term.", "method": "Plane-wave PAW DFT, with a dipole correction and Gaussian smearing of 0.2 eV, extrapolated to none. r²SCAN+rVV10 relaxed the slabs at a cutoff of 570 eV with a shifted 2×2 mesh, and their energies are single points with a Γ-centred 3×3 mesh. rev-vdW-DF2 and vdW-DF2 each relaxed the lowest structure and its references again, with no search of its own (so a looser form may be lower in it) and with the slab scaled to its own lattice, at 510 eV (570 for vdW-DF2). The free adsorbate is in a box, at Γ with 0.01 eV of smearing. The DFT code's cutoffs are the middle of a smooth edge, and its single points have its search for lower electronic states. The slab's runs have no spin.", "slab": "The slab was cut from the bulk crystal, with 4 atomic layers. The lowest 2 are held at the bulk's places. Its cell has 64 Al, and one adsorbate on one side, which is 0.91 per nm².", "search": "The learned potential PET-MAD with D3 and another learned potential proposed poses from 208 starts and 24 further moves. DFT took a few steps in 13 trials, and went on to relax 5. The search was for the whole molecule, and didn't look for its reactions, whose products may lie much lower. Starts were put in contact, so a barrier may lie between the gas and a structure here.", "known_errors": "Against 16 measured energies of NH₃ and small organic molecules on Cu, Ag, Au and Pt, r²SCAN+rVV10 failed our check. It missed them by 0.22 eV on average (31% of their mean), always binding too strongly, and changes between like cases by 0.22 eV (42%). The other methods' errors in the energies were 11% in rev-vdW-DF2, 34% in vdW-DF2 and 55% in RPBE (4 cases). Against the RPA on its own structures, on Cu, Ru, Mo and TiN, r²SCAN+rVV10 bound molecules more strongly by 0.42 eV on average (44%, in 38 cases), and atoms and radicals by 0.45 eV (12%, in 17). rev-vdW-DF2 did so by 21% and 13%. In 70 random cases, two searches that were at least as thorough as this one differed by over 0.05 eV in five (by up to 1.2 eV, or about 50%), and in a sixth only one of them found a minimum with the molecule whole. So a lower structure is missed in a few per cent or more. In 25 cases, 1.3 to 2 times the area moved the energy by 0.02 eV on average (1%), and 0.19 at most. On ten metallic faces two more held layers moved CO's and O's energies by 0.06 eV on average (2%), and by 0.13 at most.", "doubts": ["Some of these results are doubtful; see the notes after them."], "adsorption_energy_eV": {"r²SCAN+rVV10": -0.59, "rev-vdW-DF2": -0.6, "vdW-DF2": -0.73}, "agreement": "The 3 functionals agree on the sign. They span 0.14 eV, or 24% of r²SCAN+rVV10's value.", "lower_product_from_another_start": {"about": "So in r²SCAN+rVV10 the whole adsorbate is at best metastable. The barrier to this wasn't calculated and may be high, and other products may lie lower.", "binding": "It is split into O (bonded to the surface's Al) and CO (bonded to the surface's Al). Within the adsorbate 1 C–O bond opened.", "energy_from_the_same_zero_eV": {"r²SCAN+rVV10": -1.89, "rev-vdW-DF2": -1.82, "vdW-DF2": -2.09}}, "log10_of_the_desorption_rate_per_s": {"about": "Only an estimate, which takes the binding energy for the barrier. Its prefactor of 1e16 per second is assumed, and could be off by two or three powers of ten. Each 0.1 eV of error in the energy is about another, and r²SCAN+rVV10 mostly binds too strongly, so the true rate is probably higher, and may lie outside the range. A reaction may come first.", "150 °C": {"r²SCAN+rVV10": 9, "range_over_the_functionals": [7, 9]}, "300 °C": {"r²SCAN+rVV10": 11, "range_over_the_functionals": [10, 11]}}, "in_r²SCAN+rVV10": {"geometry": {"about": "A bond here is a distance within 0.4 Å of the sum of two covalent radii, or 0.3 Å with H.", "binding": "2 of its O are each bonded to 1 Al of the surface; its C is bonded to 1 Al of the surface.", "bonds_to_the_surface": {"adsorbate O (which had bonds to 1 C) to surface Al": {"ang": [1.85, 1.85], "bond_index_ICOBI": [0.45, 0.44]}, "adsorbate C (which had bonds to 2 O) to surface Al": {"ang": [2.06], "bond_index_ICOBI": [0.64]}}, "height_of_its_lowest_C_over_the_outermost_Al_ang": 1.54, "its_most_changed_bonds_free_and_adsorbed_ang": {"C–O": [[1.16, 1.301], [1.16, 1.299]]}, "angles_free_and_adsorbed_deg": {"at its bonded C": [[180.0], [117.3]]}, "largest_move_in_the_slab_but_for_H_ang": {"Al": 0.29}, "shortest_distance_to_its_periodic_images_ang": 9.06}, "parts_of_the_energy_eV": {"straining_the_slab": 0.35, "straining_the_adsorbate": 3.96, "joining_the_two_in_those_shapes": -4.9}, "rVV10's_term_within_the_whole_eV": -0.16, "bader_charges_e": {"warning": "Some basins in these runs were ill defined or lay off the nuclei, so these charges are less sure than usual.", "net_on_the_adsorbate's_atoms": -1.99, "at_its_closest_bonds_before_and_after": {"adsorbate O (which had bonds to 1 C)": [-1.17, -1.39], "adsorbate C (which had bonds to 2 O)": [2.34, 0.78], "surface Al": [0.01, 0.72]}}, "dipole_of_the_free_adsorbate_debye": 0.0, "work_function_clean_and_covered_eV": [4.17, 4.46], "vibrations": {"about": "Harmonic and unscaled. The slab is fixed but for atoms bonded to the adsorbate (unless 6.5 or more times as heavy as their partner), so some modes are partly the slab's. The zero-point change is with all of it fixed. The adsorbed list has only modes with over 12% of their kinetic energy on the adsorbate. Modes against the surface are rough, and those under 100 cm⁻¹ aren't listed.", "free_per_cm": [2416, 1361, 668, 668], "adsorbed_per_cm": [1306, 1150, 754, 501, 492, 441, 372, 281, 229, 167, 132, 125, 119, 117], "change_of_zero_point_energy_on_adsorption_eV": -0.01}, "other_relaxed_structures": [{"binding": "2 of its O are each bonded to 1 Al of the surface; its C is bonded to 1 Al of the surface.", "closest_bonds": ["adsorbate O (which had bonds to 1 C) to surface Al, 1.85 Å", "adsorbate O (which had bonds to 1 C) to surface Al, 1.85 Å"], "energy_from_the_same_zero_eV": -0.41}, {"binding": "No atom of it is within bonding distance of the surface, and it has no ordinary hydrogen bond.", "energy_from_the_same_zero_eV": -0.16}], "structure": {"about": "In Å, from the slab's nearest atom, with z along the outward normal.", "cell_ang": [[11.281, 0.0, 0.0], [-5.641, 9.77, 0.0], [0.0, 0.0, 24.0]], "adsorbate": ["O -0.94 2.62 1.70", "C 0.13 1.96 1.37", "O 0.18 0.71 1.70"], "nearest_atoms_of_the_slab": ["Al 0.00 0.00 0.00", "Al -1.62 2.82 -0.02", "Al 1.42 2.72 -0.05", "Al 2.83 0.20 -0.24", "Al -0.04 5.18 -0.25", "Al -2.86 0.23 -0.20", "Al -2.89 5.17 -0.23", "Al 1.40 -2.27 -0.22", "Al -4.33 2.67 -0.19", "Al -1.47 -2.26 -0.18"]}}, "as_the_other_functionals_relaxed_it": {"rev-vdW-DF2": {"lattice_longer_by_percent": 1.3, "bond_from_its_O_to_Al_ang": 1.86}, "vdW-DF2": {"lattice_longer_by_percent": 2.6, "binding": "2 of its O are each bonded to 1 Al of the surface; its C is bonded to 1 Al of the surface. Within the slab 10 Al–Al bonds opened.", "bond_from_its_O_to_Al_ang": 1.86}}, "orbital_levels_from_the_vacuum_eV": {"about": "An empty level within 1.2 eV of the vacuum is left out.", "r²SCAN+rVV10": {"free_adsorbate": {"highest_filled": -9.39}}}, "notes_on_the_results": {"doubts": ["In vdW-DF2 the adsorbate moved the slab otherwise than in r²SCAN+rVV10, by up to 1.9 Å."]}, "runs_below": "They are those on the slab with its adsorbate, and any that ran out of memory. The references' had like inputs, and are left out with their warnings. The first steps were stopped after six on purpose, which the DFT code can call a failure.", "run_times": ["relaxations with a learned potential, and not DFT (67 atoms): 19 s on one shared H100.", "search for poses with the learned potential PET-MAD-S 1.6.0 and D3 (67 atoms): 416 s on 16 vCPUs (Intel Xeon).", "r²SCAN+rVV10 first steps from several poses in the DFT code, 4 runs (67 atoms): 133 to 697 s each on 8 vCPUs (AMD EPYC, Intel Xeon).", "r²SCAN+rVV10 relaxation, 2 runs (67 atoms): 29 to 378 s each on 8 vCPUs (AMD EPYC, Intel Xeon).", "r²SCAN+rVV10 forces at displaced structures, for vibrations, in the DFT code (67 atoms): 1,723 s on 8 vCPUs (Intel Xeon).", "r²SCAN+rVV10 single point, 4 runs (67 atoms): 43 to 128 s each on 8 vCPUs (AMD EPYC, Intel Xeon).", "rev-vdW-DF2 relaxation, 2 runs (67 atoms): 91 to 133 s each on 8 vCPUs (AMD EPYC, Intel Xeon).", "rev-vdW-DF2 single point, 2 runs (67 atoms): 62 to 107 s each on 8 vCPUs (Intel Xeon).", "vdW-DF2 relaxation, 2 runs (67 atoms): 106 to 155 s each on 8 vCPUs (AMD EPYC, Intel Xeon).", "vdW-DF2 single point, 2 runs (67 atoms): 50 to 82 s each on 8 vCPUs (AMD EPYC, Intel Xeon)."]}